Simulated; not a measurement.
{"formula": "P", "space_group": "Cmce", "property": "Seebeck coefficient against doping and temperature", "of": {"carriers": "holes"}, "method": {"name": "Boltzmann equation at a constant relaxation time, on HSE06's bands with spin–orbit coupling, as our own script fitted them to its levels and r²SCAN's", "program": "The DFT code and BoltzTraP2 26.3.1", "known_error": "In our tests on five undoped semimetals at 300 K, it had the wrong sign in two, and missed the measured coefficients by 8 to 79 μV/K, while it gave another, Fe₂VAl, a false gap of about 1 eV. In our tests on 16 doped crystals with gaps under 1 eV in r²SCAN, it missed 66 measured coefficients by 20 μV/K in the median, and nine in ten by under 70."}, "notes": ["BoltzTraP2 interpolated the bands from 344 k-points that symmetry leaves distinct, and misses further points near the edges by about 1 meV.", "Each mass is that of one parabolic band with as many holes and the same conductivity or Seebeck coefficient. Those are of the holes alone, and count the undoped crystal's own among them.", "The values without an axis are for grains of all orientations side by side.", "While one sign of carrier conducts, the coefficient depends on how the relaxation time changes with energy, and not on its length. The second set of values has scattering in proportion to the density of states, which in doped crystals missed measurements by more, nearly always falling short, and sometimes had the wrong sign.", "The highest power factor is sought among the dopings of 10¹⁷ to 10²¹ per cm³ that give the coefficient the carriers' own sign, and leave the Fermi level within 0.5 eV of the gap.", "Doping only moves the Fermi level in the static crystal's bands, which is crude at 10²¹ per cm³. Phonon drag and polarons are left out, and whether the crystal can be so doped or so heated isn't calculated."], "caution": "Some of these results are doubtful; see the notes after them.", "values": {"net_doping_per_cm3": [1e+18, 1e+19, 1e+20, 1e+21], "seebeck_coefficient_microvolt_per_K": {"300 K": [346, 163, 46, null], "600 K": [353, 244, 90, null], "900 K": [31, 251, 127, null]}, "seebeck_coefficient_with_scattering_by_density_of_states_microvolt_per_K": {"300 K": [295, 121, 23, null], "600 K": [317, 193, 50, null], "900 K": [130, 215, 78, null]}, "seebeck_coefficient_by_axis_microvolt_per_K": {"a": {"300 K": [361, 175, 54, null], "600 K": [361, 260, 103, null], "900 K": [-65, 251, 144, null]}, "b": {"300 K": [355, 171, 50, null], "600 K": [323, 252, 96, null], "900 K": [-26, 247, 134, null]}, "c": {"300 K": [341, 158, 43, null], "600 K": [364, 237, 84, null], "900 K": [87, 253, 120, null]}}, "conductivity_over_relaxation_time_1e18_per_ohm_m_s": {"300 K": [0.11, 1.1, 8.7, null], "600 K": [0.12, 0.99, 8.4, null], "900 K": [0.44, 1.0, 8.1, null]}, "conductivity_over_relaxation_time_by_axis_1e18_per_ohm_m_s": {"a": {"300 K": [0.031, 0.31, 3.1, null], "600 K": [0.036, 0.31, 3.1, null], "900 K": [0.17, 0.35, 3.1, null]}, "b": {"300 K": [0.083, 0.82, 7.6, null], "600 K": [0.096, 0.8, 7.4, null], "900 K": [0.43, 0.86, 7.2, null]}, "c": {"300 K": [0.22, 2.1, 15, null], "600 K": [0.22, 1.8, 15, null], "900 K": [0.73, 1.8, 14, null]}}, "undoped_seebeck_coefficient_microvolt_per_K": {"300 K": -54, "600 K": -43, "900 K": -47}, "undoped_seebeck_coefficient_with_scattering_by_density_of_states_microvolt_per_K": {"300 K": -108, "600 K": 18, "900 K": 80}, "undoped_seebeck_coefficient_by_axis_microvolt_per_K": {"a": {"300 K": 118, "600 K": -87, "900 K": -154}, "b": {"300 K": -284, "600 K": -158, "900 K": -104}, "c": {"300 K": 57, "600 K": 37, "900 K": 14}}, "undoped_conductivity_over_relaxation_time_1e18_per_ohm_m_s": {"300 K": 0.00039, "600 K": 0.059, "900 K": 0.44}, "undoped_conductivity_over_relaxation_time_by_axis_1e18_per_ohm_m_s": {"a": {"300 K": 8.9e-05, "600 K": 0.018, "900 K": 0.18}, "b": {"300 K": 0.0004, "600 K": 0.061, "900 K": 0.43}, "c": {"300 K": 0.00069, "600 K": 0.098, "900 K": 0.7}}, "undoped_carriers_of_each_sign_per_cm3": {"300 K": 1600000000000000.0, "600 K": 2.8e+17, "900 K": 2.4e+18}, "fermi_level_below_the_valence_band_top_eV": {"300 K": [-0.04, 0.04, 0.22, null], "600 K": [-0.13, -0.01, 0.2, null], "900 K": [-0.17, -0.06, 0.18, null]}, "conductivity_mass_in_electron_masses": {"300 K": [0.25, 0.26, 0.32, null], "600 K": [0.28, 0.29, 0.33, null], "900 K": [0.31, 0.31, 0.35, null]}, "seebeck_mass_in_electron_masses": {"300 K": [0.32, 0.32, 0.34, null], "600 K": [0.32, 0.32, 0.34, null], "900 K": [0.33, 0.33, 0.35, null]}, "highest_power_factor_over_relaxation_time_1e10_W_per_m_K2_s": {"300 K": 2.9, "600 K": 7.4, "900 K": 13}, "doping_at_that_power_factor_per_cm3": {"300 K": 1e+19, "600 K": 4e+19, "900 K": 9e+19}, "seebeck_coefficient_at_that_power_factor_microvolt_per_K": {"300 K": 144, "600 K": 140, "900 K": 134}, "gap_of_these_bands_eV": 0.41}, "structure": {"cell": {"a": 3.302, "b": 10.695, "c": 4.467}, "sites": [["P", "8f", 0, 0.0991, 0.0851]], "relaxed_in": "r²SCAN+rVV10", "starting_structure": "a measured one from the Crystallography Open Database"}, "ground_state": {"method": "r²SCAN+rVV10", "program": "dft", "energy_above_hull_meV_per_atom": 0, "magnetic_order": "none"}, "notes_on_the_results": {"notes": ["The bands are r²SCAN's, corrected by a fit to HSE06's own levels at 98 k-points. Near the edges the fit misses a point that is left out of it by about 4 meV, on average.", "The bands have a gap of 0.41 eV, against next to no gap or overlap in r²SCAN with spin–orbit coupling.", "Within 0.3 eV of their top, the valence bands have maxima at the zone-boundary point k = (0, 1, 0) (one valley). Here k is in the reciprocal axes of the conventional cell. Valleys with a barrier of under 15 meV between them count as one.", "If the real crystal has a gap, even HSE06 may leave it too narrow or closed, since the structure was relaxed without one, which can move the bonds that set it.", "The undoped crystal's own electrons and holes change the coefficient by 10 μV/K or more up to 10¹⁸ per cm³ at 600 K and up to 10¹⁹ at 900 K, and the second set's often at heavier doping and lower temperature too. Those values hang on the gap, and on giving electrons and holes the same relaxation time.", "The undoped values hang on the gap, and the coefficient above all on the assumption that electrons and holes have the same relaxation time. At 600 and 900 K the two sets disagree even in its sign, so the bands alone don't settle it. At 300 K they hold only for a perfect crystal, since a real one's defects can outnumber so few carriers.", "A null Seebeck coefficient at one doping is where the Fermi level would lie over 0.5 eV beyond the gap, which wasn't calculated.", "The remaining notes are on the crystal's structure and ground state.", "The ground state's bands, in r²SCAN+rVV10, touch or overlap only slightly, and that functional can close a real gap."]}, "run_times": {"this_property": ["r²SCAN single point, 2 runs (4 atoms): 2 s (144 k-points) and 15 s (2,646 k-points) on 4 vCPUs.", "r²SCAN single point with band energies, 2 runs (4 atoms, 576 k-points): 4 s (bands at 4 k-points) and 12 s (bands at 429 k-points) on 4 vCPUs.", "r²SCAN single point with band energies (4 atoms, 576 k-points, bands at 1,475 k-points): 11 s on 16 vCPUs (Intel Xeon).", "r²SCAN+SOC single point with band energies, 8 runs (4 atoms, 648 k-points): from 5 s (bands at 7 k-points) to 13 s (bands at 132 k-points) on 16 vCPUs, summing to 66 s.", "Gaussian-process model of a hybrid's correction to the bands, 4 runs: 1 s each on 4 vCPUs (AMD EPYC), summing to 4 s.", "HSE06+SOC single point with band energies, 3 runs (4 atoms, 135 k-points, light settings): from 2.0 min (bands at 20 k-points) to 9.0 min (bands at 28 k-points) on 16 vCPUs, summing to 14 min.", "BoltzTraP2, band interpolation and Boltzmann transport (4 atoms, 4 bands, 344 irreducible k-points): 23 s on 4 vCPUs (AMD EPYC).", "BoltzTraP2, band interpolation and search for valleys (4 atoms, 4 bands, 344 irreducible k-points): 19 s on 4 vCPUs (AMD EPYC).", "Together these used 4.1 vCPU-hours."]}}